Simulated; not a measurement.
{"formula": "LaPdGa2", "space_group": "Cmmm", "property": "orbital make-up of the electronic states", "method": {"name": "r²SCAN, with Löwdin's projections of the states", "program": "our DFT code", "known_error": "In our tests on 61 crystals, our DFT code and VASP agreed within 0.05 eV on a centre and 1 point on a share nine times in ten, but another choice of orbitals often changes a share by 10 to 60% of itself, and typically moves a centre by 0.1 eV, or by 0.3 for an early metal's d and 0.7 for a metal's p."}, "notes": ["Our DFT code projects the states on free atoms' orbitals, made orthogonal by Löwdin's method, and our own script averages over energy, so counts and shares are approximate.", "A shell's centre is the mean energy of the middle 80% of its filled states, over all its element's atoms, and its marks are the means around their 10% and 90% points. Its count includes its share of the bonds, so a formally empty shell has one too.", "Energies are from the Fermi level, and states are counted down to −12 eV, or −17 for La 5d, Ga 4s and Ga 4p. A shell may have gaps between its marks, so its centre is a mean and needn't be a level. Weight in a distant band can pull a mark far out, and the centre too.", "Densities of states are of both spins, and are converged to about 5%, except beside narrow peaks and in dips. Those at the Fermi level are averaged over about 0.1 eV, so beside a steep edge they take in its tail.", "The rest of the states lies in shells that aren't named, such as most elements' outer s, or in no orbital, as between the atoms. Most metals' empty p shells aren't projected on, so their neighbours' counts and shares take in part of that weight.", "The d shell of La is wide enough to take in part of the neighbours' states, so its weight in the filled states and at the Fermi level can be too high.", "The f shell of La is empty in the free atom, so its count is mixed in from other states, and its weight in the filled states and at the Fermi level depends much on the projection."], "values": {"filled_shells": {"La 5d": {"electrons_per_atom": 2.0, "centre_eV": -2.14, "lower_mark_eV": -6.5, "upper_mark_eV": -0.3}, "La 4f": {"electrons_per_atom": 0.1, "centre_eV": -1.56, "lower_mark_eV": -4.7, "upper_mark_eV": -0.2}, "Pd 4d": {"electrons_per_atom": 9.2, "centre_eV": -3.57, "lower_mark_eV": -5.1, "upper_mark_eV": -2.3}, "Ga 4s": {"electrons_per_atom": 1.1, "centre_eV": -6.44, "lower_mark_eV": -8.4, "upper_mark_eV": -2.2}, "Ga 4p": {"electrons_per_atom": 2.1, "centre_eV": -2.39, "lower_mark_eV": -6.3, "upper_mark_eV": -0.3}}, "states_at_the_fermi_level_per_eV_per_atom": 0.53, "mean_states_per_eV_per_atom_in_ranges_from_the_fermi_level": {"−1.5 to 0 eV": 0.62, "−0.3 to 0 eV": 0.61, "0 to 0.3 eV": 0.52, "0 to 1.5 eV": 0.47}, "shares_at_the_fermi_level_percent": {"Ga 4p": 44, "La 5d": 36, "Pd 4d": 10, "La 4f": 4, "Ga 4s": 2, "the rest": 4}, "states_at_the_fermi_level_per_eV_per_atom_of_its_element": {"La 5d": 0.76, "La 4f": 0.074, "Pd 4d": 0.21, "Ga 4s": 0.023, "Ga 4p": 0.47}}, "structure": {"cell": {"a": 4.295, "b": 18.336, "c": 4.338}, "sites": [["La", "4i", 0, 0.3565, 0], ["Pd", "4j", 0, 0.0771, 0.5], ["Ga", "2a", 0, 0, 0], ["Ga", "2c", 0.5, 0, 0.5], ["Ga", "4j", 0, 0.2141, 0.5]], "relaxed_in": "r²SCAN", "starting_structure": "a calculated one from the Open Quantum Materials Database"}, "ground_state": {"method": "r²SCAN", "program": "our DFT code", "energy_above_hull_meV_per_atom": 30, "magnetic_order": "none"}, "notes_on_the_results": {"notes": ["Within 1.5 eV of the Fermi level the density of states, per eV and atom and averaged over about 0.1 eV, is highest (0.71) at −0.35 eV. It stays above half of that from −2.28 to +1.28 eV, which reaches beyond those 1.5 eV. Within 1.5 eV of the Fermi level it is lowest (0.28) at the upper end of that range."]}, "run_times": {"this_property": ["Our DFT code, r²SCAN single point with density of states (8 atoms, 648 k-points, 3,840-point k-mesh for the density of states): 38 s on 16 vCPUs (AMD EPYC)."]}}